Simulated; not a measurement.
{"formula": "Na3BP2", "space_group": "P2_1/c", "property": "point defect", "of": {"defect": "B vacancy"}, "method": {"name": "r²SCAN supercell at one k-point, searched from several starting structures in PBEsol, corrected for its size, and set against HSE06's band edges", "program": "VASP 6.6.1, with our DFT code for the band edges and the permittivity, and pydefect 0.10.1 for the correction"}, "notes": ["Charges from +3 to −3 were calculated, in a supercell of 72 atoms whose images lie 11.6 Å apart. There, at one mean-value k-point, away from Γ, VASP relaxed 29 defect structures with PBEsol, and then, with r²SCAN, the best at each charge that the defect held. A relaxation stops, often at its first step in the second functional, once it is predicted to gain under 4 meV more in the first or 8 meV in the second, and that gain is counted. One that runs out of steps may have up to 50 meV left. The size correction (after Kumagai and Oba) uses a static permittivity of 7.0 to 12.3 by axis.", "Each charge's spin was chosen at a k-point that splits degenerate levels, and in PBEsol unless another came close there, so a higher one may be the true one.", "The remaining notes are on the crystal's structure and ground state.", "The gap in r²SCAN is typically 20 to 30% too narrow, by our tests."], "caution": "Some of these results are doubtful; see the notes after them.", "structure": {"cell": {"a": 6.97, "b": 9.227, "c": 9.112, "beta": 110.91}, "sites": [["Na", "4e", 0.2226, 0.0258, 0.3898], ["Na", "4e", 0.2417, 0.0676, 0.9761], ["Na", "4e", 0.2628, 0.7144, 0.1823], ["B", "4e", 0.226, 0.1715, 0.6821], ["P", "4e", 0.002, 0.7241, 0.3644], ["P", "4e", 0.4475, 0.0605, 0.732]], "relaxed_in": "r²SCAN", "starting_structure": "a measured one from the Crystallography Open Database"}, "values": {"stable_charges": null, "transition_levels": null, "formation_energy_with_fermi_level_at_valence_band_top_eV": null, "formation_energy_with_fermi_level_in_mid_gap_eV": null}, "ground_state": {"method": "r²SCAN", "program": "our DFT code", "energy_above_hull_meV_per_atom": 6, "magnetic_order": "none"}, "notes_on_the_results": {"notes": ["The band edges are HSE06's, by our DFT code, 2.6 eV apart. Aligned by the mean electrostatic potential, HSE06's valence-band top lies 0.24 eV below r²SCAN's, and its conduction-band bottom 0.06 eV above r²SCAN's, whose gap is 2.31 eV with the supercell's settings. Unless it is said below, a deep level stays put while those edges move, so its depth changes by that edge's shift.", "The defect's levels aren't settled, since at a charge of +3 the whole cell rearranged. Started from the same rearrangement, the perfect supercell gains nothing that matters in PBEsol, so the rearrangement is the defect's own, and reaches too far for this cell.", "The study goes on without counting those runs of the defect, so none of the numbers below is settled. That leaves no calculated state at a charge of +3, though one there may be stable. It may lie far lower, so any formation energy below may be far too high, and any charge beyond those that were calculated is a guess. As the Fermi level rises through the gap, the defect's charge goes from +1 to 0, then −1. (+1/0) lies 0.88 eV above the valence-band top and 1.72 eV below the conduction-band bottom. (0/−1) lies 1.33 eV above the valence-band top and 1.28 eV below the conduction-band bottom.", "At a charge of −1, its 2 nearest P (at first 1.77 Å away) move about 0.6 Å inwards, and two P have formed a bond of 2.29 Å. At a charge of 0, with one unpaired electron and 88% of the atoms' spin on two P, its 2 nearest P (at first 1.77 Å away) move by 0.6 to 0.8 Å inwards, and two P have formed a bond of 2.16 Å. At a charge of +1, with two unpaired electrons and 88% of the atoms' spin on two P, its 2 nearest P (at first 1.77 Å away) move about 0.75 Å inwards, and two P have formed a bond of 2.08 Å.", "Formation energy, not settled: 0.85 eV with the Fermi level in mid-gap (−0.03 eV at the valence-band top and −0.42 eV at the conduction-band bottom), under the conditions of growth that favour the defect most, with a chemical potential, counted from the element at 0 K, of −0.33 eV for B, in equilibrium with solid BP from the Materials Project, solid Na₃P from the Materials Project and solid Na₅P₄ (structure by analogy). Under the conditions that favour it least, it costs 0.07 eV more. Where the energy is below zero, the defect would form until it had moved the Fermi level. These energies put the crystal 6 meV per atom above its competing phases of other formulas, which is within the functional's error, so it is taken as level with them, which narrows the chemical potentials' range or fixes them.", "At a charge of −1 the defect can capture a hole from the valence-band top, which frees 1.33 eV. Its luminescence isn't settled, since its levels aren't, so these numbers are only for information. The atoms then move, by 2.7 amu^½ Å in mass-weighted distance, and give 0.51 eV to phonons, so the emission peaks at 0.82 eV. Of that relaxation, 0.20 eV is the correction for the cell's size, mostly for the ions' polarisation beyond it. The motion and its forces are only those within the cell. By the forces that set off that motion, the phonons' mean energy is 33 meV, and so the Huang–Rhys factor is 15. That makes the band 0.31 eV wide at half its height in the cold, and 0.41 eV at 300 K. The two states' parabolas cross 0.33 eV up, which is the classical barrier to capture without light. Any error in HSE06's gap passes into these energies.", "At a charge of +3 at least one starting structure didn't settle, or rearranged the whole cell, and is left out. At a charge of −1 or above, the vacancy's holes can bond the anions around it in many ways. So further starting structures brought those anions together, or moved one towards the empty site. The most promising new structures, if any, were also relaxed in r²SCAN, and count where it finds them clearly lower. A still lower one isn't ruled out.", "These further numbers aren't settled. A state at a charge of +3 isn't counted, since the whole cell rearranged. If it is counted, then by r²SCAN's own states, at +3, +2, +1, 0, −1, −2 and −3, the uncounted state at a charge of +3 misses being stable by 0.37 eV.", "The remaining notes are on the crystal's structure and ground state.", "An estimate puts this formula's other structure higher. It rests on a stored DFT result in our DFT code's r²SCAN+rVV10, shifted by a fit to the scale of our DFT code's r²SCAN. Only the shift depends on a structure that a learned potential relaxed."], "on_the_method": {"known_error": "This sort of defect wasn't checked systematically, but donors' levels deeper than 0.1 eV were 0.4 eV from measured ones on average, and anion vacancies' 0.6 eV; formation energies were 0.5 eV off for Schottky and Frenkel pairs, nearly all in halides, and a like calculation of neutral oxygen vacancies was 0.8 eV off."}}, "run_times": {"this_property": ["Our DFT code, r²SCAN single point (24 atoms, 20 k-points): 23 s on 4 vCPUs (AMD EPYC 7R43).", "Our DFT code, HSE06 single point with band energies (24 atoms, 20 k-points, bands at 4 k-points): 3.0 min on 32 vCPUs (Intel Xeon).", "Our DFT code, r²SCAN single point with band energies (24 atoms, 40 k-points, bands at 4 k-points): 9 s on 16 vCPUs (AMD EPYC).", "Our DFT code, r²SCAN DFPT Γ-point phonons, permittivity and Born charges with their ground state (24 atoms, 24 k-points, further k-points of its own for the field's response): 60 s on 16 vCPUs (AMD EPYC).", "pydefect, finite-size charge corrections, 32 runs: 2 to 3 s each on 4 vCPUs, summing to 73 s.", "Its runs, timed or not, include those on the perfect crystal, and any on an element, but not those behind its hull of competing phases."]}}